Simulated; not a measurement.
{"formula": "La2Pd4Sn3Ge", "space_group": "P-4m2", "property": "electric field gradients and quadrupole couplings", "method": {"name": "r²SCAN", "program": "our DFT code", "known_error": "In our tests on 74 crystals, 83 quadrupole couplings of various elements lay typically 10% from the measured ones, and within 25% four times in five, though small ones can be far off."}, "notes": ["The gradients are for atoms at rest. Vzz is the tensor's principal value of largest size. A coupling is the size of eQVzz/h, for the isotope's tabulated quadrupole moment Q (Stone, IAEA, INDC(NDS)-0833, 2021). A site's number counts its element's sites in the structure's order.", "Spin–orbit coupling is left out, which can move the gradients at and beside Sn. In our tests it moved some heavy elements' by next to nothing, and Bi's in Bi₂Se₃ by over half."], "caution": "Some of these results are doubtful; see the notes after them.", "structure": {"cell": {"a": 4.584, "c": 10.489}, "sites": [["La", "2g", 0, 0.5, 0.2559], ["Pd", "1a", 0, 0, 0], ["Pd", "1b", 0.5, 0.5, 0], ["Pd", "2g", 0, 0.5, 0.6204], ["Sn", "1c", 0.5, 0.5, 0.5], ["Sn", "2g", 0, 0.5, 0.871], ["Ge", "1d", 0, 0, 0.5]], "relaxed_in": "r²SCAN", "starting_structure": "a calculated one from the Alexandria database"}, "values": {"sites": {"La": {"Vzz_1e21_V_per_m2": 2.51, "asymmetry": 0.55, "Vzz_axis": "along c (towards a neighbouring Pd)", "isotope": "139La", "quadrupole_coupling_size_MHz": 12.5, "highest_NQR_line_MHz": 2.59}, "Pd1": {"Vzz_1e21_V_per_m2": 1.03, "asymmetry": 0.0, "isotope": "105Pd", "quadrupole_coupling_size_MHz": 16.5, "highest_NQR_line_MHz": 4.94}, "Pd2": {"Vzz_1e21_V_per_m2": 1.05, "asymmetry": 0.0, "isotope": "105Pd", "quadrupole_coupling_size_MHz": 16.8, "highest_NQR_line_MHz": 5.03}, "Pd3": {"Vzz_1e21_V_per_m2": -0.93, "asymmetry": 0.04, "isotope": "105Pd", "quadrupole_coupling_size_MHz": 14.9, "highest_NQR_line_MHz": 4.47}, "Sn1": {"Vzz_1e21_V_per_m2": -14.8, "asymmetry": 0.0}, "Sn2": {"Vzz_1e21_V_per_m2": 1.57, "asymmetry": 0.04}, "Ge": {"Vzz_1e21_V_per_m2": -8.68, "asymmetry": 0.0, "isotope": "73Ge", "quadrupole_coupling_size_MHz": 41.1, "highest_NQR_line_MHz": 6.85}}}, "ground_state": {"method": "r²SCAN", "program": "our DFT code", "energy_above_hull_meV_per_atom": 24, "magnetic_order": "none"}, "notes_on_the_results": {"notes": ["The gradient at Pd1, Pd2 and Pd3 is what is left of large parts that cancel. In our repeats of gradients over 0.3 × 10²¹ V/m² that passed our other checks, our DFT code's and VASP's sizes differed by over a quarter at 3 of 36 sites of Pd and 12 of 55 of Pt.", "At Pd1, Pd2, Pd3, Sn1, Sn2 and Ge, a coarser mesh of k-points may change the gradient by up to a quarter, or by 0.04 × 10²¹ V/m² where it is small."]}, "run_times": {"this_property": ["Our DFT code, r²SCAN single point with electric field gradients (10 atoms, 1,800 k-points): 23 s on 16 vCPUs (AMD EPYC).", "Our DFT code, r²SCAN single point with electric field gradients (10 atoms, 800 k-points): 68 s on 4 vCPUs (AMD EPYC).", "Together these used 11 vCPU-minutes."]}}